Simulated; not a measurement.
{"formula": "GaN", "space_group": "Fm-3m", "property": "electronic permittivity and Born charges", "method": {"name": "HSE06 perturbation theory, with the ions held, on the structure from r²SCAN", "program": "dft", "known_error": "In our tests of HSE06 on 19 crystals without moments, the electronic permittivity was typically 2% from the measured one, and at worst 35% too low."}, "notes": ["The indices and the reflectance, at normal incidence, hold well below the gap and above the vibrations, and the polarisability is by Clausius and Mossotti's relation.", "The structure's stability wasn't tested in HSE06.", "The remaining notes are on the crystal's structure and ground state.", "A real form can lie above another if it is made at high pressure or temperature. DFT can also misrank two forms, as r²SCAN puts rutile above anatase, and hcp Co above bcc.", "The gap in r²SCAN is typically 20 to 30% too narrow, by our tests."], "caution": "Some of these results are doubtful; see the notes after them.", "structure": {"cell": {"a": 4.217}, "sites": [["Ga", "4a", 0, 0, 0], ["N", "4b", 0.5, 0.5, 0.5]], "relaxed_in": "r²SCAN", "starting_structure": "a calculated one from the Materials Project"}, "values": {"electronic_permittivity": 6.93, "refractive_index": 2.63, "principal_refractive_indices": [2.632, 2.632, 2.632], "birefringence": 0.0, "reflectance_below_the_gap": 0.202, "electronic_polarisability_Å3_per_formula_unit": 2.97, "electronic_permittivity_tensor": [[6.93, 0, 0], [0, 6.93, 0], [0, 0, 6.93]], "born_charges_e": [{"site": "Ga", "mean": 3.57}, {"site": "N", "mean": -3.57}]}, "measured": ["Measured on GaN (hexagonal, P63mc): electronic permittivity 5.35 (298 K).", "Measured on GaN (P63mc): electronic permittivity 5.35.", "Measured on GaN (P63mc): electronic permittivity 5.5.", "Measured on GaN (hexagonal, P63mc): refractive index 2.33 (at 1240 nm, at 1 eV).", "Measured on GaN (P63mc): refractive index 2.29 (300 K, infrared).", "Measured on GaN (wurtzite, P63mc): refractive index 2.4 (at 555 nm, 300 K)."], "ground_state": {"method": "r²SCAN", "program": "dft", "energy_above_hull_meV_per_atom": 475, "magnetic_order": "none"}, "notes_on_the_results": {"notes": ["Where the gap without exact exchange is narrow or closed, as it is here, HSE06's electronic permittivity can be far off.", "The remaining notes are on the crystal's structure and ground state.", "The crystal lies 475 meV per atom above another structure of this formula, one from the Materials Project in space group P6_3mc."]}, "run_times": {"this_property": ["HSE06 single point (2 atoms, 5×5×5 k-mesh): 4 s on 16 vCPUs (AMD EPYC).", "HSE06 DFPT permittivity and Born charges with their ground state (2 atoms, 5×5×5 k-mesh, 6×6×6 k-mesh for the field's response in a reduced basis, 10×10×10 k-mesh for the sum of the electric susceptibility, 4×4×4 k-mesh for the exact exchange in that response): 26 s on 16 vCPUs (AMD EPYC).", "Together these used 8.0 vCPU-minutes."]}}